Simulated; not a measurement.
{"formula": "GdPd", "space_group": "Cmcm", "property": "orbital make-up of the electronic states", "method": {"name": "r²SCAN, with Löwdin's projections of the states", "program": "our DFT code", "known_error": "In our tests on 61 crystals, our DFT code and VASP agreed within 0.05 eV on a centre and 1 point on a share nine times in ten, but another choice of orbitals often changes a share by 10 to 60% of itself, and typically moves a centre by 0.1 eV, or by 0.3 for an early metal's d and 0.7 for a metal's p."}, "notes": ["Our DFT code projects the states on free atoms' orbitals, made orthogonal by Löwdin's method, and our own script averages over energy, so counts and shares are approximate.", "A shell's centre is the mean energy of the middle 80% of its filled states, over all its element's atoms, and its marks are the means around their 10% and 90% points. Its count includes its share of the bonds, so a formally empty shell has one too.", "r²SCAN puts Gd's filled 4f states about 3 eV too high, and its empty ones too low.", "Energies are from the Fermi level, and states are counted down to −12 eV, or −17 for Gd 5d. A shell may have gaps between its marks, so its centre is a mean and needn't be a level. Weight in a distant band can pull a mark far out, and the centre too.", "Densities of states are of both spins, and are converged to about 5%, except beside narrow peaks and in dips. Those at the Fermi level are averaged over about 0.1 eV, so beside a steep edge they take in its tail.", "The rest of the states lies in shells that aren't named, such as most elements' outer s, or in no orbital, as between the atoms. Most metals' empty p shells aren't projected on, so their neighbours' counts and shares take in part of that weight.", "The d shell of Gd is wide enough to take in part of the neighbours' states, so its weight in the filled states and at the Fermi level can be too high.", "These states are calculated without spin–orbit coupling, which would split Gd 4f.", "The remaining notes are on the crystal's structure and ground state.", "r²SCAN can choose the wrong magnetic order in a metal."], "caution": "The crystal's structure or ground state is in some doubt; see the notes after the results.", "values": {"filled_shells": {"Gd 5d": {"electrons_per_atom": 2.0, "centre_eV": -2.32, "lower_mark_eV": -4.3, "upper_mark_eV": -0.3}, "Gd 4f": {"electrons_per_atom": 7.0, "centre_eV": -5.58, "lower_mark_eV": -5.6, "upper_mark_eV": -5.5}, "Pd 4d": {"electrons_per_atom": 9.3, "centre_eV": -3.46, "lower_mark_eV": -4.3, "upper_mark_eV": -2.5}}, "states_at_the_fermi_level_per_eV_per_atom": 0.66, "mean_states_per_eV_per_atom_in_ranges_from_the_fermi_level": {"−1.5 to 0 eV": 0.42, "−0.3 to 0 eV": 0.57, "0 to 0.3 eV": 0.73, "0 to 1.5 eV": 1.29}, "shares_at_the_fermi_level_percent": {"Gd 5d": 65, "Pd 4d": 7, "Gd 4f": 3, "the rest": 25}, "states_at_the_fermi_level_per_eV_per_atom_of_its_element": {"Gd 5d": 0.86, "Gd 4f": 0.039, "Pd 4d": 0.099}}, "structure": {"cell": {"a": 3.781, "b": 10.667, "c": 4.533}, "sites": [["Gd", "4c", 0, 0.1375, 0.25], ["Pd", "4c", 0, 0.4145, 0.25]], "relaxed_in": "r²SCAN", "starting_structure": "a measured one from the Crystallography Open Database"}, "ground_state": {"method": "r²SCAN", "program": "our DFT code", "energy_above_hull_meV_per_atom": 0, "magnetic_order": "ferromagnetic", "kind_of_order_is_decided_in_this_method": false}, "notes_on_the_results": {"notes": ["Within 1.5 eV of the Fermi level the density of states, per eV and atom and averaged over about 0.1 eV, is highest (8.89) at the upper end of that range. Within 1.5 eV of the Fermi level it is lowest (0.21) at −1.00 eV.", "The remaining notes are on the crystal's structure and ground state.", "The magnetic order is undecided, since the lowest states are too close to rank with confidence."]}, "run_times": {"this_property": ["Our DFT code, r²SCAN single point with density of states (4 atoms, 800 k-points, 4,860-point k-mesh for the density of states, spin-polarised): 57 s on 16 vCPUs (AMD EPYC)."]}}